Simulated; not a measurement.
{"material": "amorphous SiO₂/largely crystalline HfO₂ with an oxide layer of 50% Mo and 50% Zr", "family": "dipole layers between amorphous silica and largely crystalline hafnia", "design": {"dopant": "Zr", "codopant": "Mo", "share": 50}, "added_cations_1e14_per_cm2": {"Mo": 3.63, "Zr": 3.63}, "method": "Learned potentials made this structure. NEP89 quenched the two films, and PET-MAD relaxed them, and then, with every mass set to 25 u, melted the middle of the stack at 5000 K, held it at 3200 K for 4.5 ps, cooled it to 1400 K in 9 ps and then to 100 K, and relaxed it. r²SCAN at 500 eV (PAW, Γ point, dipole correction) then relaxed it for up to 12 steps, towards 0.12 eV/Å. Atoms tagged 0 stayed where the potentials put them, and those tagged 2 moved as one body. The undoped stacks' and crystalline oxides' values were calculated beforehand in the DFT code, with the same PAW files. A threshold shift is the vacuum step of a blank, which is the same stack with a layer of HfO₂, less this stack's.", "check_against_measurements": "This method missed its check: for six elements, differences between mean shifts were 0.32 V off, where 0.25 was allowed and predicting no change gives 0.44. That supports a large change's direction, and not its size. The other quantities are unchecked. No measured shift was compared for Mo. No measured shift was compared for Zr.", "limits": "There is no silicon channel, gate metal or fixed charge, and the layer was put at the interface by hand. The potentials have no explicit long-range electrostatics. PET-MAD's energies favour large dipoles more than r²SCAN's do, so it probably exaggerates differences between layers. The slab's free faces can set its gap. The melt's height is fixed by an assumed volume for each oxide, which the added thickness mostly repeats.", "note": "This is one small glass. Its step scatters from glass to glass by 0.6 to 1.2 V, depending on the layer, so only the mean of many is a prediction. A state's shares are as the DFT code divides it among the atoms, and another division would give other shares.", "zero_of_the_shifts": "The blank only adds HfO₂ to HfO₂, which should shift nothing, yet its vacuum step lies 0.26 ± 0.05 V from that of the stack with no layer, for an unknown cause. So the zero of these shifts is unsure by about that much, and those from the blank were mostly more negative than the measured ones. This layer's mean shift is negative from the blank and positive from the stack with no layer, so the calculation doesn't show which way it moves a threshold.", "threshold_shift_of_all_cells_V": {"mean": -0.153, "standard_error": 0.071, "cells": 123, "mean_from_the_stack_with_no_layer": 0.115}, "r2SCAN": {"vacuum_step_hafnia_less_silica_eV": -2.041, "slab_gap_eV": 2.5, "highest_filled_state_shares": {"O": 0.96, "Si": 0.02, "Hf": 0.01, "Mo": 0.0, "Zr": 0.0}, "lowest_empty_state_shares": {"O": 0.35, "Si": 0.0, "Hf": 0.04, "Mo": 0.6, "Zr": 0.01}, "threshold_shift_V": 0.671, "largest_force_left_eV_per_angstrom": 0.064, "dopants": {"Mo": {"effective_coordination_number": 4.59, "oxygen_bond_angstrom": 1.846, "share_of_its_oxygens_on_Si": 0.09, "share_of_its_oxygens_on_Hf": 0.64}, "Zr": {"effective_coordination_number": 5.04, "oxygen_bond_angstrom": 2.055, "share_of_its_oxygens_on_Si": 0.1, "share_of_its_oxygens_on_Hf": 0.65}}, "Si_O_Si_bridges": 45, "oxygens_on_one_Si": 6, "O_O_bonds": 0}, "structure_from_the_learned_potentials": {"cell_angstrom": [10.5, 10.5, 30.0], "elements": "O O Si O O O O Si Si O O Si O O O Si O O Si Si Si O O Si O O O Si O O Si Si O O O O O Si Si O O O Si Si O O Si O O Si O O O O O O O O O Si O Si Si O O O O Si Si O O Si Hf O O O Hf Hf O O O Hf O Hf O Hf Hf O O Hf Hf O O O O Hf O O O O Hf Hf O Hf Hf O O O O O O O O O Hf Hf Hf Hf O O O O O Hf O O Hf O O O O Hf O O O Hf Hf O O O Hf O O O O O O Mo O Zr Mo O O O O O Mo O Zr O Mo Zr O O O O O O O Zr O O", "tags": "1000101110101100011011011111001100111011010100010001010111100101000010001122121211112122222221222112121221121122111212221221111111121222112212211111111111111111111111111111", "positions_angstrom": [[9.803, 2.801, 10.62], [0.514, 7.755, 8.044], [7.578, 5.099, 6.083], [5.448, 2.96, 7.437], [10.205, 0.365, 11.383], [6.96, 9.418, 5.865], [9.022, 7.585, 11.49], [9.347, 3.437, 12.06], [2.587, 0.588, 9.453], [1.35, 4.02, 5.498], [4.288, 9.28, 12.819], [0.034, 3.964, 6.483], [1.252, 1.477, 9.51], [5.137, 9.704, 10.212], [3.249, 5.728, 5.728], [6.077, 6.374, 8.336], [7.47, 6.648, 5.509], [9.871, 6.056, 9.721], [10.237, 1.325, 10.065], [3.808, 7.034, 6.493], [6.424, 2.527, 11.845], [7.932, 2.735, 12.402], [5.039, 7.69, 5.664], [9.991, 10.39, 12.953], [1.029, 6.492, 11.748], [5.775, 3.692, 19.132], [6.46, 1.573, 10.517], [4.992, 4.973, 10.701], [6.71, 7.757, 7.769], [0.316, 5.029, 7.674], [6.461, 0.083, 9.818], [3.907, 9.397, 11.248], [4.504, 6.445, 7.867], [2.979, 3.756, 7.57], [0.2, 5.802, 20.676], [2.922, 0.161, 10.98], [9.202, 5.047, 11.988], [4.164, 3.02, 8.394], [9.943, 6.306, 11.306], [9.542, 1.036, 14.018], [4.05, 3.232, 5.246], [2.011, 6.114, 9.409], [5.555, 2.891, 5.83], [10.474, 2.248, 14.541], [9.461, 0.794, 8.677], [3.743, 1.508, 8.802], [9.966, 0.881, 7.147], [7.665, 9.67, 10.447], [0.534, 10.145, 6.834], [2.902, 4.169, 5.978], [2.411, 9.718, 8.574], [5.956, 6.056, 9.923], [6.595, 4.036, 5.318], [5.428, 1.825, 12.9], [0.008, 2.388, 6.87], [8.631, 9.53, 12.95], [6.529, 8.124, 12.318], [3.699, 5.657, 11.428], [3.07, 8.065, 10.864], [0.559, 6.25, 8.685], [9.084, 4.483, 5.917], [7.921, 8.72, 11.754], [1.488, 8.949, 7.488], [4.404, 3.89, 9.688], [8.576, 0.774, 6.337], [6.12, 1.372, 5.655], [6.996, 5.216, 7.618], [7.029, 0.372, 6.591], [2.45, 6.583, 10.904], [2.605, 8.134, 6.602], [6.599, 0.377, 8.216], [6.583, 7.89, 6.145], [1.639, 5.486, 19.234], [0.065, 8.974, 19.965], [6.522, 5.622, 24.746], [1.603, 0.374, 22.94], [4.339, 3.779, 20.64], [2.714, 9.121, 23.222], [5.691, 2.086, 20.961], [9.38, 3.872, 22.742], [3.087, 2.152, 21.118], [4.113, 0.668, 17.39], [4.03, 5.655, 16.822], [9.519, 4.068, 20.648], [4.08, 2.124, 24.71], [1.808, 10.256, 15.235], [0.128, 0.37, 24.327], [4.133, 0.374, 22.746], [9.328, 2.123, 24.702], [2.717, 2.123, 23.231], [7.964, 5.621, 23.218], [9.327, 5.626, 24.698], [6.523, 9.117, 24.747], [0.665, 0.218, 16.916], [1.271, 2.122, 24.754], [5.378, 0.368, 24.331], [4.13, 3.871, 22.747], [3.836, 0.621, 15.345], [7.343, 2.067, 17.655], [6.849, 3.869, 22.939], [4.069, 7.407, 20.571], [5.377, 7.368, 24.325], [0.739, 8.17, 15.867], [5.378, 3.87, 24.332], [7.966, 2.12, 23.224], [5.299, 7.275, 18.8], [8.524, 2.141, 20.923], [1.6, 3.872, 22.941], [9.22, 6.018, 15.536], [3.001, 9.096, 21.145], [9.378, 7.37, 22.735], [6.85, 0.37, 22.937], [2.832, 5.671, 21.014], [3.266, 4.233, 18.95], [6.617, 9.12, 18.954], [0.125, 3.871, 24.33], [9.377, 0.211, 20.587], [2.714, 5.623, 23.224], [1.27, 5.624, 24.748], [9.382, 0.375, 22.74], [0.271, 0.939, 19.284], [4.128, 7.369, 22.74], [6.523, 2.118, 24.751], [4.051, 7.755, 17.193], [3.013, 0.219, 19.1], [0.455, 3.667, 19.297], [4.282, 0.476, 20.69], [7.847, 0.249, 19.33], [5.346, 9.357, 17.378], [10.498, 6.679, 18.226], [2.478, 2.132, 17.386], [0.125, 7.371, 24.322], [5.461, 9.166, 20.532], [1.597, 7.372, 22.93], [4.08, 9.119, 24.697], [7.964, 9.12, 23.216], [9.385, 7.401, 20.571], [5.368, 5.652, 20.764], [6.848, 7.371, 22.929], [1.272, 9.118, 24.747], [1.36, 9.772, 18.589], [9.329, 9.122, 24.692], [4.078, 5.624, 24.702], [8.312, 9.07, 21.191], [8.162, 3.949, 19.212], [4.151, 7.946, 15.153], [5.904, 4.08, 11.685], [7.007, 2.261, 19.294], [1.575, 4.499, 17.126], [7.249, 5.27, 15.436], [9.897, 7.314, 16.604], [6.4, 3.586, 14.883], [8.69, 8.486, 16.933], [2.773, 9.377, 17.015], [1.463, 1.637, 14.725], [0.835, 9.714, 13.563], [5.534, 8.353, 13.969], [2.687, 7.348, 18.846], [0.56, 2.343, 17.65], [6.365, 9.57, 14.748], [3.313, 4.016, 16.834], [6.768, 5.634, 19.282], [8.18, 5.644, 21.061], [4.726, 2.67, 16.864], [3.335, 3.751, 15.032], [6.355, 6.735, 14.498], [10.396, 3.292, 13.296], [6.866, 5.574, 17.261], [7.852, 7.465, 19.241], [4.83, 2.393, 14.687], [5.457, 0.883, 18.913], [10.008, 2.806, 15.998]]}, "structure_after_r2SCAN": {"cell_angstrom": [10.5, 10.5, 30.0], "elements": "O O Si O O O O Si Si O O Si O O O Si O O Si Si Si O O Si O O O Si O O Si Si O O O O O Si Si O O O Si Si O O Si O O Si O O O O O O O O O Si O Si Si O O O O Si Si O O Si Hf O O O Hf Hf O O O Hf O Hf O Hf Hf O O Hf Hf O O O O Hf O O O O Hf Hf O Hf Hf O O O O O O O O O Hf Hf Hf Hf O O O O O Hf O O Hf O O O O Hf O O O Hf Hf O O O Hf O O O O O O Mo O Zr Mo O O O O O Mo O Zr O Mo Zr O O O O O O O Zr O O", "tags": "1000101110101100011011011111001100111011010100010001010111100101000010001122121211112122222221222112121221121122111212221221111111121222112212211111111111111111111111111111", "positions_angstrom": [[9.814, 2.889, 10.514], [0.514, 7.755, 8.044], [7.578, 5.099, 6.083], [5.448, 2.96, 7.437], [10.198, 0.477, 11.374], [6.96, 9.418, 5.865], [9.105, 7.672, 11.525], [9.37, 3.5, 11.965], [2.582, 0.594, 9.438], [1.35, 4.02, 5.498], [4.318, 9.326, 12.784], [0.034, 3.964, 6.483], [1.259, 1.497, 9.488], [5.16, 9.71, 10.202], [3.249, 5.728, 5.728], [6.077, 6.374, 8.336], [7.47, 6.648, 5.509], [9.872, 6.099, 9.728], [10.24, 1.384, 10.028], [3.808, 7.034, 6.493], [6.468, 2.539, 11.813], [7.986, 2.761, 12.332], [5.039, 7.69, 5.664], [10.004, 10.494, 12.939], [1.053, 6.498, 11.748], [5.874, 3.896, 19.033], [6.476, 1.591, 10.487], [5.002, 4.973, 10.694], [6.71, 7.757, 7.769], [0.316, 5.029, 7.674], [6.478, 0.096, 9.808], [3.918, 9.41, 11.216], [4.504, 6.445, 7.867], [2.979, 3.756, 7.57], [0.307, 6.008, 20.591], [2.925, 0.166, 10.963], [9.18, 5.11, 11.968], [4.164, 3.02, 8.394], [9.965, 6.356, 11.309], [9.593, 1.141, 14.017], [4.05, 3.232, 5.246], [2.013, 6.115, 9.408], [5.555, 2.891, 5.83], [10.555, 2.369, 14.441], [9.461, 0.794, 8.677], [3.743, 1.508, 8.802], [9.966, 0.881, 7.147], [7.705, 9.706, 10.423], [0.534, 10.145, 6.834], [2.902, 4.169, 5.978], [2.411, 9.718, 8.574], [5.961, 6.057, 9.923], [6.595, 4.036, 5.318], [5.517, 1.818, 12.892], [0.008, 2.388, 6.87], [8.641, 9.64, 12.936], [6.583, 8.171, 12.272], [3.71, 5.655, 11.426], [3.094, 8.065, 10.855], [0.559, 6.25, 8.685], [9.084, 4.483, 5.917], [7.977, 8.791, 11.742], [1.488, 8.949, 7.488], [4.412, 3.886, 9.689], [8.576, 0.774, 6.337], [6.12, 1.372, 5.655], [6.996, 5.216, 7.618], [7.029, 0.372, 6.591], [2.467, 6.585, 10.896], [2.605, 8.134, 6.602], [6.599, 0.377, 8.216], [6.583, 7.89, 6.145], [1.733, 5.668, 19.143], [0.145, 9.176, 19.836], [6.648, 5.836, 24.652], [1.728, 0.588, 22.846], [4.443, 4.0, 20.54], [2.84, 9.335, 23.128], [5.829, 2.281, 20.867], [9.505, 4.086, 22.647], [3.207, 2.359, 21.026], [4.196, 0.866, 17.303], [4.129, 5.825, 16.779], [9.624, 4.286, 20.554], [4.205, 2.338, 24.616], [1.9, 10.399, 15.136], [0.253, 0.584, 24.233], [4.258, 0.588, 22.652], [9.454, 2.337, 24.607], [2.842, 2.337, 23.137], [8.089, 5.835, 23.124], [9.452, 5.84, 24.603], [6.649, 9.331, 24.652], [0.767, 0.435, 16.805], [1.396, 2.336, 24.66], [5.504, 0.582, 24.237], [4.256, 4.085, 22.653], [3.922, 0.798, 15.269], [7.482, 2.247, 17.607], [6.975, 4.083, 22.845], [4.168, 7.606, 20.469], [5.503, 7.583, 24.23], [0.887, 8.31, 15.814], [5.503, 4.084, 24.238], [8.091, 2.335, 23.13], [5.409, 7.469, 18.704], [8.628, 2.349, 20.809], [1.726, 4.086, 22.846], [9.355, 6.151, 15.427], [3.109, 9.306, 21.049], [9.503, 7.584, 22.641], [6.976, 0.584, 22.842], [2.945, 5.868, 20.932], [3.353, 4.414, 18.88], [6.702, 9.314, 18.852], [0.251, 4.085, 24.235], [9.479, 0.409, 20.483], [2.839, 5.837, 23.13], [1.395, 5.838, 24.654], [9.507, 0.589, 22.645], [0.356, 1.144, 19.174], [4.254, 7.583, 22.646], [6.648, 2.332, 24.656], [4.129, 7.937, 17.11], [3.096, 0.416, 19.012], [0.549, 3.859, 19.219], [4.374, 0.673, 20.587], [7.913, 0.451, 19.275], [5.418, 9.556, 17.3], [10.581, 6.822, 18.131], [2.571, 2.336, 17.301], [0.25, 7.585, 24.227], [5.559, 9.371, 20.429], [1.722, 7.586, 22.835], [4.206, 9.333, 24.602], [8.089, 9.334, 23.122], [9.485, 7.608, 20.47], [5.475, 5.863, 20.667], [6.973, 7.585, 22.835], [1.397, 9.332, 24.652], [1.443, 9.988, 18.476], [9.455, 9.336, 24.598], [4.204, 5.838, 24.608], [8.432, 9.272, 21.102], [8.258, 4.148, 19.128], [4.212, 8.056, 15.108], [5.908, 4.082, 11.686], [7.116, 2.476, 19.237], [1.651, 4.675, 17.043], [7.386, 5.381, 15.339], [10.013, 7.454, 16.499], [6.493, 3.715, 14.804], [8.811, 8.629, 16.808], [2.855, 9.563, 16.932], [1.55, 1.772, 14.604], [0.858, 9.819, 13.523], [5.597, 8.433, 13.907], [2.784, 7.524, 18.768], [0.653, 2.564, 17.537], [6.436, 9.654, 14.667], [3.4, 4.194, 16.746], [6.87, 5.844, 19.173], [8.287, 5.864, 20.961], [4.818, 2.855, 16.758], [3.412, 3.95, 14.946], [6.42, 6.824, 14.461], [10.473, 3.346, 13.148], [7.008, 5.73, 17.166], [7.953, 7.681, 19.139], [4.89, 2.573, 14.597], [5.536, 1.119, 18.819], [10.111, 3.0, 15.874]]}, "run_times": ["melt and quench of 2 cells with the learned potential PET-MAD, 64 runs (172 atoms): 2,144 to 6,633 s each on 4 vCPUs (AMD EPYC, Intel Xeon).", "r²SCAN relaxation, 127 runs (172 atoms): 118 to 975 s each on 16 vCPUs (AMD EPYC, Intel Xeon).", "HSE06 single point, 4 runs (172 atoms): 532 to 841 s each on 16 vCPUs (AMD EPYC)."]}